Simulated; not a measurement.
{"formula": "Al5C3N", "space_group": "P6_3mc", "property": "core-level binding energy in X-ray photoemission", "of": {"line": "Al 2p3/2"}, "method": {"name": "HSE06 without the valence electrons' spin–orbit coupling, with a core electron taken out of one atom in a supercell of 162 atoms, and the valence electrons relaxed (ΔSCF)", "program": "dft", "known_error": "In our tests without moments, this calculation in HSE06 missed 25 measured lines of B to Ti by 0.45 eV on average, mostly on the low side."}, "notes": ["The hole leaves the supercell charged. The DFT code adds 0.19 eV for its periodic images, with the electrons' permittivity of 6.3 to 6.9 that it gives in r²SCAN.", "Counted from the valence band's top, an energy tells as much of that top as of the atom's charge, and a spectrum that is counted from the Fermi level would lie higher.", "The sites of Al are numbered as the structure lists them, and a value without a site is the mean over its atoms.", "The energies are the calculation's own, with no measured line to set their scale. In the supercell, the DFT code's search for a lower state of the electrons was off. Satellites, vibrations and surfaces are left out.", "The remaining notes are on the crystal's structure and ground state.", "A real form can lie above another if it is made at high pressure or temperature. DFT can also misrank two forms, as r²SCAN puts rutile above anatase, and hcp Co above bcc.", "The gap in r²SCAN is typically 20 to 30% too narrow, by our tests."], "caution": "The crystal's structure or ground state is in some doubt; see the notes after the results.", "values": {"binding_energy_from_the_valence_band_top_eV": 72.6, "binding_energy_from_the_valence_band_top_by_site_eV": {"Al1": 71.44, "Al2": 73.1, "Al3": 71.37, "Al4": 73.64, "Al5": 73.42}, "counted_from": "the valence band's top"}, "structure": {"cell": {"a": 3.289, "c": 21.682}, "sites": [["Al", "2a", 0, 0, 0], ["Al", "2a", 0, 0, 0.1883], ["Al", "2b", "1/3", "2/3", 0.0846], ["Al", "2b", "1/3", "2/3", 0.3028], ["Al", "2b", "1/3", "2/3", 0.8946], ["C", "2a", 0, 0, 0.0985], ["C", "2a", 0, 0, 0.3455], ["C", "2b", "1/3", "2/3", 0.9817], ["N", "2b", "1/3", "2/3", 0.218]], "relaxed_in": "r²SCAN", "starting_structure": "a measured one from the Crystallography Open Database"}, "ground_state": {"method": "r²SCAN", "program": "dft", "energy_above_hull_meV_per_atom": 55, "magnetic_order": "none"}, "notes_on_the_results": {"notes": ["The same calculation in plain r²SCAN gives a mean of 74.54 eV. Part of that difference is the core's own, and alike in all of the element's crystals.", "The remaining notes are on the crystal's structure and ground state.", "Another structure of this formula, one from the Materials Project in space group P6_3/mmc, lies 9 meV per atom below the crystal."]}, "run_times": {"this_property": ["HSE06 single point (18 atoms, 81 k-points): 10 s on 16 vCPUs (AMD EPYC).", "r²SCAN DFPT permittivity and Born charges with their ground state (18 atoms, 242 k-points, further k-points of its own for the field's response): 20 s on 16 vCPUs (AMD EPYC).", "pydefect, image-charge correction: 3 s on 4 vCPUs (AMD EPYC).", "HSE06 ΔSCF core-level binding energy from a ground state and a spin-polarised core-hole run, 5 runs (162 atoms, 9 k-points): 19 to 34 min each on 32 vCPUs, summing to 2.2 h.", "r²SCAN single point (18 atoms, 81 k-points): 13 s on 4 vCPUs (Intel Xeon).", "r²SCAN ΔSCF core-level binding energy from a ground state and a spin-polarised core-hole run, 5 runs (162 atoms, 9 k-points): 2.2 to 2.6 min each on 16 vCPUs (AMD EPYC), summing to 12 min.", "Together these used 74 vCPU-hours."]}}